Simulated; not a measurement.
{"formula": "RbAg3Br4", "space_group": "I-42m", "property": "Bader charges", "method": {"name": "r²SCAN+rVV10, with Bader's analysis of the density", "program": "our DFT code", "known_error": "In our tests on over 100 crystals, our DFT code's and VASP's mean charges of an element differed by 0.01 e in the median, and by about 0.3 e at most, in perchlorates, where our DFT code's match a calculation with all the electrons."}, "notes": ["A Bader charge is not an oxidation state: in a salt it's usually smaller, and in an alloy it also counts how the atoms share the space.", "Our own script averages the atoms' charges, and gives any maximum of the density on a bond between two like atoms of a non-metal or metalloid to those atoms.", "The remaining notes are on the crystal's structure and ground state.", "r²SCAN+rVV10 puts Cu's and Ag's filled d levels too high, so such a compound's gap is typically 1 to 2 eV too narrow, and can close."], "structure": {"cell": {"a": 7.493, "c": 8.131}, "sites": [["Rb", "2a", 0, 0, 0], ["Ag", "2b", 0, 0, 0.5], ["Ag", "4d", 0, 0.5, 0.25], ["Br", "8i", 0.2141, 0.2141, 0.3252]], "relaxed_in": "r²SCAN+rVV10", "starting_structure": "a calculated one from the Alexandria database"}, "values": {"mean_charges_e": {"Rb": 0.83, "Ag": 0.49, "Br": -0.57}, "mean_basin_volumes_Å3": {"Rb": 25.8, "Ag": 23.7, "Br": 32.8}}, "ground_state": {"method": "r²SCAN+rVV10", "program": "our DFT code", "energy_above_hull_meV_per_atom": 51, "magnetic_order": "none"}, "run_times": {"this_property": ["Our DFT code, r²SCAN+rVV10 single point with Bader charges (8 atoms, 192 k-points): 39 s on 4 vCPUs (Intel Xeon)."]}}